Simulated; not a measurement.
{"material": "Ta₂Si on β-Ga₂O₃(010)", "family": "contacts to zinc oxide and gallium oxide", "design": {"semiconductor": "beta-Ga2O3", "face": "(010)", "contact": "Ta2Si"}, "name": "Ta₂Si on β-Ga₂O₃(010)", "semiconductor": "beta-Ga2O3", "semiconductor_face": "(010)", "contact": "Ta2Si", "contact_structure": "CuAl₂ type", "contact_space_group": "I4/mcm", "spin": "none, so any magnetic order is left out", "terminating_element": null, "segregated_element": null, "method": "Periodic cells of alternating semiconductor and contact, each with two interfaces and its own orientation of the contact, which takes the strain. The learned potential PET-MAD chose each cell's endings and arrangement. The DFT code then relaxed all but the semiconductor's middle in r²SCAN (PAW, 480 eV). A barrier joins r²SCAN's Fermi level to the bulk's HSE06 band edges through the electrostatic potential in that middle. It and the interface energy are means of the cell's two interfaces. The interface energy is against the bulk semiconductor and the strained contact, whose strain energy is the learned potential's, at the chemical potentials given, which are in the middle of any range that is left free, and against the pure element for any added atoms. That with no reservoir has each cell at the potentials that favour it least, of those that the two crystals allow. A relaxation has settled once its forces are under 0.12 eV/Å and the next step promises under 0.03 eV, or once they are under 0.35 eV/Å and two steps have gained under 0.03 eV.", "check_against_measurements": {"summary": "This method failed its comparison with measurements on such contacts. Against published electron barriers of 28 contacts on ZnO and β-Ga₂O₃, it was 0.57 eV off (root mean square), and 0.28 eV too low on average. The difference between two contacts was 0.75 eV off, which is worse than the 0.25 eV of predicting none, as it makes barriers vary with the metal far more than measured ones do. Compounds and interface energies are unchecked. That comparison came before the search was made to favour stoichiometric faces, and a rerun of most of its cases was still worse than predicting none. The calculated gaps of ZnO and β-Ga₂O₃ are only 2.50 and 4.19 eV, against a measured 3.35 (as quoted in Allen's thesis, University of Canterbury, 2008) and 4.88 (as quoted by Mock et al., Physical Review B 96, 245205, 2017), so hole barriers are probably too low. So these values are this method's, and aren't known to be a real contact's.", "properties": {}}, "notes": ["with one cell, the barrier is that of the arrangement found, and another search could give a different one", "every interface is clean and at 0 K; the search lets the outer 3 to 4 Å of each crystal mix, which for a reactive metal can take up most or all of the contact, as that may be only 11 Å thick", "the search is short and can miss the lowest arrangement, and the barriers have no image lowering or band bending", "the k-mesh is shifted to leave out the zone's centre, so states at a band's very edge aren't sampled; a negative barrier means that the Fermi level lies in the band, and its size is rough", "in choosing the cells, any more or less O than a stoichiometric face has was priced at whichever end of the semiconductor's range of chemical potentials favours it least"], "caution": "Some of these results are doubtful; see the notes after them.", "electron_barrier_eV": 0.67, "hole_barrier_eV": 3.51, "hse06_band_gap_eV": 4.19, "interface_energy_J_per_m2": 1.66, "interface_energy_with_no_reservoir_J_per_m2": 1.87, "values_are": "means over the cells", "cells_without_a_result": 0, "barrier_standard_error_eV": 0.27, "barrier_standard_error_is": "from the 0.27 eV by which such a contact's cells usually scatter", "chemical_potentials_against_the_elements_eV": {"Ga": -2.61, "O": -1.74, "Ta": -0.46, "Si": -0.92}, "cells": [{"contact_face": "(101)", "contact_strains_percent": [-0.5, -5.8], "area_angstrom2": 69.1, "formula": "Ga64O97Si24Ta48", "electron_barrier_eV": 0.67, "hole_barrier_eV": 3.51, "interface_energy_J_per_m2": 1.66, "rough_electron_barriers_at_the_semiconductors_upper_and_lower_faces_from_the_field_in_its_middle_eV": [0.79, 0.56], "k_mesh": [6, 2, 1], "largest_force_eV_per_angstrom": 0.114, "relaxation_settled": true, "thickest_mixed_layer_angstrom": 0.0, "contact_atoms": 72, "contact_atoms_over_3.6_angstrom_from_the_semiconductors": 53, "structure_from_the_learned_potential": {"lattice_angstrom": [[5.808, 0.0, 0.0], [2.884, 11.902, 0.0], [0.651, 3.588, 41.045]], "species": ["Ta", "Ta", "Ta", "Si", "Si", "Si", "Ta", "Ta", "Ta", "Ta", "Ta", "Ta", "Si", "Si", "Si", "Ta", "Ta", "Ta", "O", "O", "Ga", "O", "O", "Ga", "O", "O", "O", "Ga", "Ga", "Ga", "O", "O", "O", "O", "Ga", "O", "Ga", "Ga", "O", "O", "O", "O", "O", "Ga", "O", "Ga", "O", "Ga", "Ga", "O", "O", "Ga", "O", "O", "O", "O", "Ga", "Ga", "Ga", "Ga", "Ga", "Ga", "Ga", "O", "O", "O", "O", "O", "O", "Ga", "Ga", "Ga", "Ga", "O", "O", "O", "O", "O", "O", "Ga", "Ga", "Ga", "Ga", "O", "O", "O", "O", "O", "O", "Ga", "Ga", "Ga", "Ga", "O", "O", "O", "O", "O", "O", "Ga", "Ga", "Ga", "Ga", "O", "O", "O", "O", "O", "O", "Ga", "Ga", "Ga", "Ga", "O", "O", "O", "O", "O", "O", "Ga", "Ga", "Ga", "Ga", "O", "O", "O", "O", "O", "O", "Ga", "Ga", "Ga", "Ga", "O", "O", "O", "O", "O", "O", "Ga", "Ga", "Ga", "Ga", "O", "O", "O", "O", "O", "O", "Ga", "Ga", "Ga", "O", "O", "Ga", "O", "O", "O", "O", "Ga", "O", "Ga", "O", "O", "O", "Ga", "O", "O", "Ga", "O", "O", "Ga", "O", "Ga", "O", "Ga", "Ga", "O", "O", "Ta", "Ta", "Ta", "Si", "Si", "Si", "Ta", "Ta", "Ta", "Ta", "Ta", "Ta", "Si", "Si", "Si", "Ta", "Ta", "Ta", "Ta", "Ta", "Ta", "Si", "Si", "Si", "Ta", "Ta", "Ta", "Ta", "Ta", "Ta", "Si", "Si", "Si", "Ta", "Ta", "Ta", "Ta", "Ta", "Ta", "Si", "Si", "Si", "Ta", "Ta", "Ta", "Ta", "Ta", "Ta", "Si", "Si", "Si", "Ta", "Ta", "Ta"], "cartesian_positions_angstrom": [[5.59, 10.789, -16.691], [5.583, 2.869, -16.659], [2.706, 6.824, -16.631], [1.79, 1.323, -16.37], [7.6, 9.231, -16.354], [4.712, 5.25, -16.288], [5.626, 7.632, -16.16], [8.543, 11.607, -16.128], [2.661, 3.73, -15.987], [3.835, 1.219, -14.912], [3.826, 9.108, -14.784], [6.582, 5.228, -14.529], [4.674, 11.619, -14.393], [7.442, 7.684, -14.333], [4.582, 3.595, -14.234], [3.805, 6.104, -13.919], [6.981, 10.242, -13.906], [0.904, 2.14, -13.876], [4.236, 7.979, -13.199], [5.744, 5.884, -12.454], [4.246, 0.918, -12.32], [2.536, 10.166, -12.296], [2.596, 2.069, -12.221], [4.254, 10.872, -12.191], [2.9, 5.91, -12.094], [5.871, 9.839, -12.074], [5.873, 1.946, -12.066], [2.958, 3.976, -12.042], [5.764, 7.851, -12.051], [5.771, 4.906, -10.8], [7.169, 8.023, -10.704], [1.538, 3.916, -10.696], [4.243, 0.097, -10.654], [4.323, 11.832, -10.647], [2.934, 7.043, -10.648], [4.203, 3.956, -10.618], [7.274, 10.078, -10.601], [1.335, 1.877, -10.596], [4.55, 7.887, -10.569], [5.853, 5.884, -9.213], [2.741, 2.09, -9.155], [2.714, 9.933, -9.149], [5.92, 9.828, -9.131], [4.335, 1.123, -9.127], [2.851, 6.006, -9.13], [4.329, 10.803, -9.105], [5.952, 1.973, -9.104], [2.972, 4.084, -9.065], [5.721, 7.811, -9.045], [4.303, 0.061, -7.621], [4.381, 11.849, -7.606], [5.804, 4.874, -7.644], [7.114, 8.007, -7.628], [4.196, 3.995, -7.599], [1.58, 3.894, -7.622], [4.497, 7.905, -7.582], [2.889, 7.026, -7.59], [7.32, 10.029, -7.583], [1.351, 1.887, -7.574], [4.341, 10.821, -6.066], [4.347, 1.077, -6.072], [2.986, 4.067, -6.05], [5.709, 7.824, -6.044], [2.731, 9.937, -6.097], [5.952, 1.966, -6.083], [5.926, 9.833, -6.103], [2.763, 2.067, -6.106], [2.841, 5.996, -6.082], [5.849, 5.895, -6.109], [5.802, 4.873, -4.557], [2.89, 7.029, -4.557], [7.328, 10.013, -4.557], [1.364, 1.888, -4.557], [4.192, 3.996, -4.557], [4.5, 7.906, -4.557], [1.58, 3.888, -4.557], [7.111, 8.013, -4.557], [4.309, 0.045, -4.557], [4.382, 11.857, -4.557], [4.339, 10.824, -3.038], [4.352, 1.078, -3.038], [2.982, 4.062, -3.038], [5.709, 7.839, -3.038], [2.729, 9.947, -3.038], [5.962, 1.955, -3.038], [5.926, 9.839, -3.038], [2.766, 2.062, -3.038], [2.847, 5.996, -3.038], [5.844, 5.906, -3.038], [5.802, 4.873, -1.519], [2.89, 7.029, -1.519], [7.328, 10.013, -1.519], [1.364, 1.888, -1.519], [4.192, 3.996, -1.519], [4.5, 7.906, -1.519], [1.58, 3.888, -1.519], [7.111, 8.013, -1.519], [4.309, 0.045, -1.519], [4.382, 11.857, -1.519], [4.339, 10.824, 0.0], [4.352, 1.078, 0.0], [2.982, 4.062, 0.0], [5.709, 7.839, 0.0], [2.729, 9.947, 0.0], [5.962, 1.955, 0.0], [5.926, 9.839, 0.0], [2.766, 2.062, 0.0], [2.847, 5.996, 0.0], [5.844, 5.906, 0.0], [5.802, 4.873, 1.519], [2.89, 7.029, 1.519], [7.328, 10.013, 1.519], [1.364, 1.888, 1.519], [4.192, 3.996, 1.519], [4.5, 7.906, 1.519], [1.58, 3.888, 1.519], [7.111, 8.013, 1.519], [4.309, 0.045, 1.519], [4.382, 11.857, 1.519], [4.339, 10.824, 3.038], [4.352, 1.078, 3.038], [2.982, 4.062, 3.038], [5.709, 7.839, 3.038], [2.729, 9.947, 3.038], [5.962, 1.955, 3.038], [5.926, 9.839, 3.038], [2.766, 2.062, 3.038], [2.847, 5.996, 3.038], [5.844, 5.906, 3.038], [5.802, 4.873, 4.557], [2.89, 7.029, 4.557], [7.328, 10.013, 4.557], [1.364, 1.888, 4.557], [4.192, 3.996, 4.557], [4.5, 7.906, 4.557], [1.58, 3.888, 4.557], [7.111, 8.013, 4.557], [4.309, 0.045, 4.557], [4.382, 11.857, 4.557], [4.336, 10.815, 6.057], [4.344, 1.045, 6.114], [2.986, 4.055, 6.04], [5.72, 7.836, 6.048], [2.723, 9.945, 6.099], [5.95, 1.94, 6.087], [5.928, 9.846, 6.108], [2.76, 2.04, 6.102], [2.85, 5.999, 6.084], [5.853, 5.901, 6.098], [1.359, 1.848, 7.56], [2.897, 7.071, 7.56], [7.321, 10.034, 7.605], [4.201, 3.956, 7.552], [7.113, 8.033, 7.59], [5.803, 4.837, 7.598], [1.585, 3.854, 7.612], [4.502, 7.958, 7.611], [4.392, 11.828, 7.602], [4.331, 0.056, 7.705], [2.993, 4.055, 9.022], [2.89, 6.0, 9.062], [5.741, 7.829, 9.062], [5.838, 5.894, 9.109], [5.96, 2.002, 9.119], [2.734, 9.919, 9.135], [4.36, 10.773, 9.106], [2.808, 2.01, 9.154], [5.95, 9.838, 9.216], [4.401, 1.035, 9.289], [7.103, 7.92, 10.481], [4.243, 4.01, 10.49], [1.431, 1.975, 10.545], [1.351, 0.021, 10.529], [2.921, 6.91, 10.618], [1.716, 3.912, 10.633], [7.502, 9.9, 10.752], [5.863, 5.037, 10.754], [4.534, 7.832, 10.817], [4.398, 0.096, 10.966], [3.338, 3.821, 12.268], [3.316, 11.741, 12.318], [6.039, 7.661, 12.344], [5.457, 2.385, 12.646], [5.401, 10.24, 12.659], [2.462, 6.222, 12.809], [3.454, 0.77, 12.907], [3.365, 8.754, 13.032], [6.206, 4.756, 13.336], [1.565, 2.251, 14.376], [7.318, 10.218, 14.388], [4.385, 6.287, 14.518], [5.327, 0.716, 14.663], [5.307, 8.665, 14.704], [2.453, 4.651, 14.772], [4.43, 11.07, 15.022], [7.326, 7.097, 15.063], [4.454, 3.098, 15.054], [3.332, 8.67, 16.379], [3.352, 0.726, 16.363], [6.245, 4.69, 16.406], [5.357, 7.12, 16.754], [8.26, 11.079, 16.686], [2.458, 3.132, 16.715], [6.24, 9.526, 17.049], [0.446, 1.574, 17.027], [3.337, 5.538, 17.087], [4.435, 11.086, 18.358], [4.453, 3.146, 18.367], [7.348, 7.125, 18.388], [2.425, 9.524, 18.706], [2.44, 1.583, 18.696], [5.338, 5.557, 18.73], [7.337, 11.924, 19.027], [1.545, 3.988, 19.051], [4.434, 7.965, 19.062], [6.244, 9.532, 20.364], [0.445, 1.597, 20.345], [3.337, 5.573, 20.372], [2.445, 7.977, 20.72], [5.344, 11.937, 20.686], [5.355, 4.008, 20.696], [3.332, 10.374, 21.032], [3.345, 2.441, 21.025], [6.242, 6.418, 21.053], [7.343, 11.943, 22.332], [1.55, 4.027, 22.342], [4.436, 7.973, 22.389], [5.304, 10.371, 22.675], [5.337, 2.447, 22.667], [2.421, 6.427, 22.72], [1.548, 0.892, 23.01], [4.447, 4.873, 23.024], [7.342, 8.838, 23.054]]}, "structure_relaxed_in_r2scan": {"lattice_angstrom": [[5.808, 0.0, 0.0], [2.884, 11.902, 0.0], [0.58, 3.475, 41.154]], "species": ["Ta", "Ta", "Ta", "Si", "Si", "Si", "Ta", "Ta", "Ta", "Ta", "Ta", "Ta", "Si", "Si", "Si", "Ta", "Ta", "Ta", "O", "O", "Ga", "O", "O", "Ga", "O", "O", "O", "Ga", "Ga", "Ga", "O", "O", "O", "O", "Ga", "O", "Ga", "Ga", "O", "O", "O", "O", "O", "Ga", "O", "Ga", "O", "Ga", "Ga", "O", "O", "Ga", "O", "O", "O", "O", "Ga", "Ga", "Ga", "Ga", "Ga", "Ga", "Ga", "O", "O", "O", "O", "O", "O", "Ga", "Ga", "Ga", "Ga", "O", "O", "O", "O", "O", "O", "Ga", "Ga", "Ga", "Ga", "O", "O", "O", "O", "O", "O", "Ga", "Ga", "Ga", "Ga", "O", "O", "O", "O", "O", "O", "Ga", "Ga", "Ga", "Ga", "O", "O", "O", "O", "O", "O", "Ga", "Ga", "Ga", "Ga", "O", "O", "O", "O", "O", "O", "Ga", "Ga", "Ga", "Ga", "O", "O", "O", "O", "O", "O", "Ga", "Ga", "Ga", "Ga", "O", "O", "O", "O", "O", "O", "Ga", "Ga", "Ga", "Ga", "O", "O", "O", "O", "O", "O", "Ga", "Ga", "Ga", "O", "O", "Ga", "O", "O", "O", "O", "Ga", "O", "Ga", "O", "O", "O", "Ga", "O", "O", "Ga", "O", "O", "Ga", "O", "Ga", "O", "Ga", "Ga", "O", "O", "Ta", "Ta", "Ta", "Si", "Si", "Si", "Ta", "Ta", "Ta", "Ta", "Ta", "Ta", "Si", "Si", "Si", "Ta", "Ta", "Ta", "Ta", "Ta", "Ta", "Si", "Si", "Si", "Ta", "Ta", "Ta", "Ta", "Ta", "Ta", "Si", "Si", "Si", "Ta", "Ta", "Ta", "Ta", "Ta", "Ta", "Si", "Si", "Si", "Ta", "Ta", "Ta", "Ta", "Ta", "Ta", "Si", "Si", "Si", "Ta", "Ta", "Ta"], "cartesian_positions_angstrom": [[5.653, 10.778, -16.709], [5.659, 2.852, -16.683], [2.783, 6.783, -16.677], [1.836, 1.286, -16.364], [7.635, 9.175, -16.345], [4.765, 5.202, -16.257], [5.652, 7.584, -16.168], [8.558, 11.56, -16.122], [2.698, 3.682, -15.997], [3.894, 1.175, -14.898], [3.864, 9.097, -14.789], [6.638, 5.16, -14.502], [4.733, 11.572, -14.386], [7.504, 7.632, -14.377], [4.654, 3.562, -14.292], [3.895, 6.15, -13.896], [7.106, 10.223, -13.899], [0.981, 2.184, -13.827], [4.361, 8.004, -13.209], [5.746, 5.935, -12.409], [4.25, 0.985, -12.303], [2.565, 10.158, -12.244], [2.584, 2.079, -12.166], [4.299, 10.853, -12.195], [2.972, 5.962, -12.074], [5.928, 9.842, -12.035], [5.9, 1.926, -12.03], [2.702, 4.041, -12.16], [5.784, 7.866, -11.98], [5.672, 4.889, -10.818], [7.165, 8.021, -10.621], [1.464, 3.935, -10.628], [4.241, 0.106, -10.644], [4.33, 11.822, -10.627], [2.942, 7.052, -10.626], [4.095, 3.96, -10.704], [7.289, 10.096, -10.597], [1.33, 1.863, -10.584], [4.531, 7.946, -10.526], [5.795, 5.884, -9.212], [2.723, 2.084, -9.12], [2.712, 9.954, -9.116], [5.931, 9.84, -9.078], [4.323, 1.12, -9.131], [2.828, 6.01, -9.108], [4.336, 10.807, -9.104], [5.941, 1.964, -9.077], [2.946, 4.086, -9.136], [5.728, 7.815, -9.044], [4.295, 0.064, -7.608], [4.374, 11.858, -7.593], [5.787, 4.874, -7.661], [7.109, 8.002, -7.585], [4.172, 4.001, -7.62], [1.569, 3.901, -7.598], [4.496, 7.904, -7.562], [2.892, 7.02, -7.585], [7.316, 10.034, -7.587], [1.346, 1.897, -7.581], [4.34, 10.824, -6.076], [4.346, 1.079, -6.08], [2.982, 4.064, -6.084], [5.713, 7.824, -6.06], [2.726, 9.949, -6.08], [5.955, 1.958, -6.064], [5.927, 9.838, -6.07], [2.76, 2.066, -6.078], [2.841, 5.992, -6.068], [5.835, 5.889, -6.103], [5.802, 4.873, -4.557], [2.89, 7.029, -4.557], [7.328, 10.013, -4.557], [1.364, 1.888, -4.557], [4.192, 3.996, -4.557], [4.5, 7.906, -4.557], [1.58, 3.888, -4.557], [7.111, 8.013, -4.557], [4.309, 0.045, -4.557], [4.382, 11.857, -4.557], [4.339, 10.824, -3.038], [4.352, 1.078, -3.038], [2.982, 4.062, -3.038], [5.709, 7.839, -3.038], [2.729, 9.947, -3.038], [5.962, 1.955, -3.038], [5.926, 9.839, -3.038], [2.766, 2.062, -3.038], [2.847, 5.996, -3.038], [5.844, 5.906, -3.038], [5.802, 4.873, -1.519], [2.89, 7.029, -1.519], [7.328, 10.013, -1.519], [1.364, 1.888, -1.519], [4.192, 3.996, -1.519], [4.5, 7.906, -1.519], [1.58, 3.888, -1.519], [7.111, 8.013, -1.519], [4.309, 0.045, -1.519], [4.382, 11.857, -1.519], [4.339, 10.824, 0.0], [4.352, 1.078, 0.0], [2.982, 4.062, 0.0], [5.709, 7.839, 0.0], [2.729, 9.947, 0.0], [5.962, 1.955, 0.0], [5.926, 9.839, 0.0], [2.766, 2.062, 0.0], [2.847, 5.996, 0.0], [5.844, 5.906, 0.0], [5.802, 4.873, 1.519], [2.89, 7.029, 1.519], [7.328, 10.013, 1.519], [1.364, 1.888, 1.519], [4.192, 3.996, 1.519], [4.5, 7.906, 1.519], [1.58, 3.888, 1.519], [7.111, 8.013, 1.519], [4.309, 0.045, 1.519], [4.382, 11.857, 1.519], [4.339, 10.824, 3.038], [4.352, 1.078, 3.038], [2.982, 4.062, 3.038], [5.709, 7.839, 3.038], [2.729, 9.947, 3.038], [5.962, 1.955, 3.038], [5.926, 9.839, 3.038], [2.766, 2.062, 3.038], [2.847, 5.996, 3.038], [5.844, 5.906, 3.038], [5.802, 4.873, 4.557], [2.89, 7.029, 4.557], [7.328, 10.013, 4.557], [1.364, 1.888, 4.557], [4.192, 3.996, 4.557], [4.5, 7.906, 4.557], [1.58, 3.888, 4.557], [7.111, 8.013, 4.557], [4.309, 0.045, 4.557], [4.382, 11.857, 4.557], [4.34, 10.82, 6.071], [4.358, 1.049, 6.129], [2.99, 4.049, 6.057], [5.727, 7.839, 6.064], [2.727, 9.953, 6.074], [5.972, 1.932, 6.089], [5.934, 9.853, 6.072], [2.774, 2.039, 6.07], [2.856, 5.995, 6.068], [5.857, 5.901, 6.078], [1.38, 1.854, 7.604], [2.903, 7.067, 7.56], [7.333, 10.033, 7.611], [4.214, 3.979, 7.536], [7.118, 8.026, 7.551], [5.82, 4.849, 7.599], [1.606, 3.865, 7.578], [4.519, 7.931, 7.584], [4.422, 11.838, 7.592], [4.384, 0.057, 7.696], [2.999, 4.075, 9.018], [2.888, 6.015, 9.052], [5.749, 7.825, 9.062], [5.872, 5.886, 9.099], [6.04, 2.013, 9.177], [2.799, 9.87, 9.066], [4.394, 10.787, 9.108], [2.876, 2.004, 9.084], [5.979, 9.849, 9.156], [4.483, 1.045, 9.294], [7.098, 7.953, 10.47], [4.206, 4.061, 10.481], [1.646, 1.914, 10.614], [1.258, 0.003, 10.524], [2.923, 6.936, 10.624], [1.718, 3.896, 10.587], [7.607, 9.876, 10.706], [5.865, 4.98, 10.732], [4.599, 7.767, 10.713], [4.353, 0.034, 10.909], [3.25, 3.788, 12.248], [3.188, 11.719, 12.327], [5.923, 7.67, 12.33], [5.375, 2.423, 12.722], [5.31, 10.271, 12.733], [2.401, 6.277, 12.802], [3.389, 0.809, 12.882], [3.242, 8.794, 13.067], [6.14, 4.806, 13.325], [1.521, 2.299, 14.39], [7.266, 10.29, 14.428], [4.349, 6.34, 14.517], [5.252, 0.783, 14.65], [5.246, 8.73, 14.685], [2.39, 4.704, 14.765], [4.326, 11.12, 15.068], [7.253, 7.13, 15.076], [4.363, 3.135, 15.09], [3.303, 8.682, 16.403], [3.312, 0.747, 16.392], [6.205, 4.714, 16.459], [5.31, 7.118, 16.793], [8.202, 11.079, 16.749], [2.398, 3.14, 16.755], [6.189, 9.509, 17.047], [0.403, 1.565, 17.034], [3.294, 5.537, 17.099], [4.372, 11.071, 18.425], [4.382, 3.141, 18.429], [7.286, 7.114, 18.463], [2.358, 9.508, 18.737], [2.377, 1.559, 18.729], [5.278, 5.542, 18.778], [7.262, 11.903, 19.076], [1.476, 3.953, 19.088], [4.355, 7.938, 19.1], [6.227, 9.461, 20.43], [0.431, 1.538, 20.422], [3.318, 5.516, 20.455], [2.417, 7.905, 20.808], [5.313, 11.857, 20.768], [5.324, 3.932, 20.764], [3.296, 10.29, 21.087], [3.321, 2.352, 21.071], [6.216, 6.331, 21.111], [7.294, 11.86, 22.456], [1.506, 3.938, 22.443], [4.389, 7.892, 22.503], [5.267, 10.279, 22.737], [5.299, 2.356, 22.738], [2.388, 6.331, 22.794], [1.486, 0.783, 23.097], [4.399, 4.761, 23.087], [7.284, 8.724, 23.146]]}}], "notes_on_the_results": {"notes": ["the search could add or remove atoms at the chemical potentials given, as if from a reservoir, and the interface energy includes what that gained; had the two crystals been their only source, with pure elements left over, the same cells would give 1.87 J/m², or less if those elements reacted in turn", "the valence edge is the highest level on the k-mesh, without spin–orbit coupling, so the gap and the hole barrier may be a little over this method's converged values"]}, "run_times": ["structure search with the learned potential PET-MAD (233 atoms): 953 s on 16 vCPUs (AMD EPYC).", "r²SCAN relaxation (233 atoms): 674 s on 16 vCPUs (AMD EPYC).", "r²SCAN single point (233 atoms): 2,378 s on 16 vCPUs (AMD EPYC)."]}